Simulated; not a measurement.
{"material": "rutile TiO₂ with 1 Mg for Ti and 2 Ta for Ti in 16 formula units, in the lowest arrangement found, stress-free", "wanted": "its energy against competing phases", "series": ["rutile TiO₂ with n times 1 Mg for Ti and 2 Ta for Ti, in the lowest arrangement found, stress-free: the share changes", "rutile TiO₂ with 1 Mg for Ti in 16 formula units, made neutral, in the lowest arrangement found, stress-free: what makes it neutral changes", "rutile TiO₂ with 1 Mg for Ti and 2 M for Ti in 16 formula units, in the lowest arrangement found, stress-free: M changes", "rutile TiO₂ with 1 M for Ti and 2 Ta for Ti in 16 formula units, in the lowest arrangement found, stress-free: M changes"], "method": "Plane-wave PAW DFT in VASP 6.6.1 (a patched build, r10), at 0 K and without spin, in a neutral periodic cell, Ti₁₃MgTa₂O₃₂. It has a cutoff of 600 eV, mostly the GW potentials, a correction for Pulay stress, and 8 k-points, moved a quarter of a step off Γ. The learned potential PET-MAD relaxed all 27 distinct arrangements of the added and missing atoms. It then searched for distortions from 201 shaken starts, and PBEsol relaxed its lowest 6 minima and went on from the lowest. The arrangements had two searches, of which the second and longer favoured symmetric ones, and replaced the first only if PBEsol put it 3 meV per formula unit lower. Each functional relaxed the atoms and the lattice itself, and went on downhill wherever a vibration at Γ was unstable, alone or with a strain, whose stiffness was taken from the learned potential. So only distortions with this cell's period were tried. Each other phase has its own search and relaxations, in a cell and on a k-mesh of its own. The α-PbO₂-type cell had no test of its vibrations in DFT. HSE06's energies are for the r²SCAN+rVV10 structures, as PBEsol's on a fine k-mesh plus the hybrid's change from it on a coarse one.", "definitions": "A formula unit is that of the undoped host, TiO₂, with its share of any added or missing atoms. Energies have no zero-point or thermal part, and no surfaces. A cell's framework is the bonds of the cations on Ti's sites, up to 1.3 times each one's mean length. The cell counts as its phase while it keeps most of the ideal framework's bonds, gains few others, and keeps roughly its shape, so it may be tilted, distorted, or rebuilt around a dopant. Coordinations are Hoppe's effective ones.", "known_errors": ["Against measurements, where the first method is judged by marks that were set beforehand.", "The enthalpy from undoped rutile to anatase, brookite and α-PbO₂-type TiO₂, in r²SCAN+rVV10, PBEsol, the LDA and HSE06: 3 changes are off by 169%, 287%, 240% and 305% of their mean size (mark 50%); the sign is right in 0, 0, 0 and 0 of 3 (mark 100%). That misses.", "Every method here puts undoped anatase, brookite and α-PbO₂-type TiO₂ below rutile, though all three are measured to lie above it.", "In four cases, finer k-meshes moved these energies by up to 1.5 meV per formula unit (6% of that difference), and HSE06's by up to 4 meV (1% of that one).", "A doped cell is one arrangement, and not an average over them. So the arrangement, and the cell's shape, can decide the sign of a change, and of a trend with the share.", "The learned potential slightly favours polar forms. Of the first 135 cells that were searched again from another seed, two ended lower, by 1 and 4 meV per formula unit. "], "the anatase phase's energy over the rutile one's, in meV per formula unit": {"r²SCAN+rVV10": 10.8, "PBEsol": -47.7, "LDA": -19.4, "HSE06": -79.8, "methods_agree_on_the_sign": "no"}, "the α-PbO₂-type phase's energy over the rutile one's, in meV per formula unit": {"r²SCAN+rVV10": -23.9, "PBEsol": -19.5, "LDA": -26.5, "HSE06": -7.6, "methods_agree_on_the_sign": "yes"}, "changes": {"from": "rutile TiO₂, stress-free", "the anatase phase's energy over the rutile one's, in meV per formula unit": {"r²SCAN+rVV10": 15.1, "PBEsol": 15.1, "LDA": 15.2, "HSE06": 11.5, "methods_agree_on_the_sign": "yes"}, "the α-PbO₂-type phase's energy over the rutile one's, in meV per formula unit": {"r²SCAN+rVV10": 2.7, "PBEsol": 2.9, "LDA": 2.0, "HSE06": -1.4, "methods_agree_on_the_sign": "too close to tell"}}, "each_phase_in_r²SCAN+rVV10": {"rutile": {"space_group": "Cm", "a_b_c_A": [4.611, 4.611, 2.972], "volume_per_formula_unit_A3": 31.59, "mean_bond_A_and_coordination": {"Ti": [1.954, 5.9], "Ta": [1.976, 6.0], "Mg": [2.044, 6.0]}, "framework's_bonds": {"ideal": 96, "lost": 0, "new": 0}, "largest_shift_from_an_ideal_site_A": 0.12, "HSE06_gap_eV": 3.4}, "anatase": {"space_group": "P-4m2", "a_b_c_A": [3.793, 3.793, 9.627], "volume_per_formula_unit_A3": 34.62, "mean_bond_A_and_coordination": {"Ti": [1.947, 5.9], "Mg": [2.021, 5.7], "Ta": [1.969, 5.9]}, "framework's_bonds": {"ideal": 96, "lost": 0, "new": 0}, "largest_shift_from_an_ideal_site_A": 0.15, "HSE06_gap_eV": 3.74}, "α-PbO₂-type": {"space_group": "C2", "a_b_c_A": [4.563, 5.529, 4.92], "volume_per_formula_unit_A3": 31.03, "mean_bond_A_and_coordination": {"Ti": [1.941, 5.5], "Mg": [2.052, 5.9], "Ta": [1.968, 5.7]}, "framework's_bonds": {"ideal": 96, "lost": 0, "new": 0}, "largest_shift_from_an_ideal_site_A": 0.13, "HSE06_gap_eV": 4.29}}, "run_times": ["a search with the learned potential PET-MAD, 3 runs (48 atoms): 189 to 228 s each on 16 vCPUs (AMD EPYC, Intel Xeon).", "a search with the learned potential PET-MAD, 3 runs (48 atoms): 243 to 313 s each on 32 vCPUs (AMD EPYC).", "PBEsol relaxation in VASP, 22 runs (48 atoms): 107 to 1,312 s each on 32 vCPUs (AMD EPYC, Intel Xeon).", "PBEsol forces on displaced atoms in VASP, 16 runs (48 atoms): 1,011 to 2,727 s each on 32 vCPUs (AMD EPYC, Intel Xeon).", "r²SCAN+rVV10 relaxation in VASP, 4 runs (48 atoms): 586 to 1,627 s each on 32 vCPUs (AMD EPYC).", "PBEsol permittivity and Born charges by perturbation theory in VASP, 3 runs (48 atoms): 3,270 to 3,381 s each on 32 vCPUs (AMD EPYC, Intel Xeon).", "r²SCAN+rVV10 forces on displaced atoms in VASP, 13 runs (48 atoms): 937 to 1,932 s each on 32 vCPUs (AMD EPYC).", "r²SCAN+rVV10 relaxation under constant forces in VASP, 6 runs (48 atoms): 2,025 to 3,588 s each on 32 vCPUs (AMD EPYC).", "r²SCAN+rVV10 levels on a fine mesh in VASP (48 atoms): 1,613 s on 32 vCPUs (AMD EPYC).", "PBEsol relaxation under constant forces in VASP, 3 runs (48 atoms): 714 to 1,219 s each on 32 vCPUs (AMD EPYC).", "PBEsol levels on a fine mesh in VASP, 4 runs (48 atoms): 642 to 2,846 s each on 32 vCPUs (AMD EPYC, Intel Xeon).", "LDA relaxation in VASP, 4 runs (48 atoms): 156 to 1,226 s each on 32 vCPUs (AMD EPYC).", "LDA forces on displaced atoms in VASP, 6 runs (48 atoms): 247 to 2,390 s each on 32 vCPUs (AMD EPYC).", "LDA permittivity and Born charges by perturbation theory in VASP (48 atoms): 2,432 s on 32 vCPUs (AMD EPYC).", "LDA relaxation under constant forces in VASP, 2 runs (48 atoms): 580 to 1,235 s each on 32 vCPUs (AMD EPYC, Intel Xeon).", "LDA levels on a fine mesh in VASP (48 atoms): 875 s on 32 vCPUs (AMD EPYC).", "HSE06 single point in VASP, 3 runs (48 atoms): 3,435 to 8,485 s each on 32 vCPUs (AMD EPYC).", "dielectric-dependent hybrid single point in VASP (48 atoms): 2,985 s on 32 vCPUs (AMD EPYC)."]}